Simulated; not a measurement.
{"formula": "ZrF4", "space_group": "P2_1/c", "property": "point defect", "of": {"defect": "O on F's site", "site": ["F", "4e", 0.0053, 0.0399, 0.7086]}, "method": {"name": "r²SCAN supercell at one k-point, searched from several starting structures in PBEsol, relaxed in VASP, given its energies by single points in our DFT code, corrected for its size, and set against HSE06's band edges", "program": "VASP 6.6.1 for the supercells' structures, with our DFT code for their energies, our DFT code for the band edges and the permittivity, and pydefect 0.10.1 for the correction", "known_error": "Twenty-four acceptors' levels were 0.26 eV from measured ones on average, and mostly too deep; formation energies were 0.5 eV off for Schottky and Frenkel pairs, nearly all in halides, and a like calculation of neutral oxygen vacancies was 0.8 eV off. All those tests but the oxygen vacancies' had VASP's energies for the supercells, and not our DFT code's. The cells weren't relaxed again in our DFT code, which would usually change the energies only slightly. A capture's relaxation and emission peak are more sensitive to that."}, "notes": ["The remaining notes are on the crystal's structure and ground state.", "The measured crystal that matches it was made under high pressure, and may be only metastable at normal pressure.", "The gap of a halide in r²SCAN is typically 25 to 35% too narrow, by our tests."], "caution": "Some of these results are doubtful; see the notes after them.", "values": {"host_band_gap_eV": 7.84, "stable_charges": [2, 1, 0, -1], "transition_levels": [{"charges": "+2/+1", "above_valence_band_eV": 1.07, "below_conduction_band_eV": 6.77}, {"charges": "+1/0", "above_valence_band_eV": 2.01, "below_conduction_band_eV": 5.84}, {"charges": "0/-1", "above_valence_band_eV": 3.52, "below_conduction_band_eV": 4.32}], "formation_energy_with_fermi_level_at_valence_band_top_eV": {"+2": -1.15, "+1": null, "0": 1.94, "-1": 5.46}, "formation_energy_with_fermi_level_in_mid_gap_eV": 1.54, "growth_for_these_energies": {"favours_the_defect": "most", "chemical_potentials_from_elements_at_0_K_eV": {"O": -1.1, "F": -2.8}, "in_equilibrium_with": ["O₂ gas at 1000 K and 1 bar", "solid ZrO₂ from the Materials Project"]}, "unpaired_electrons": {"+2": 1, "+1": null, "0": 1, "-1": 0}, "capture_of_a_carrier": {"charge_before": 0, "captures": "electron", "zero_phonon_line_eV": 4.32, "relaxation_energy_eV": 2.08, "mean_phonon_energy_meV": 49, "huang_rhys_factor": 42.9, "classical_barrier_to_nonradiative_capture_eV": 0.6, "emission_peak_if_radiative_eV": 2.24, "emission_width_at_300_K_eV": 0.87}}, "structure": {"cell": {"a": 5.589, "b": 5.602, "c": 7.98, "beta": 105.91}, "sites": [["Zr", "4e", 0.2117, 0.1666, 0.1698], ["F", "4e", 0.0053, 0.0399, 0.7086], ["F", "4e", 0.1414, 0.6578, 0.5213], ["F", "4e", 0.3131, 0.2405, 0.4522], ["F", "4e", 0.4827, 0.0423, 0.7348]], "relaxed_in": "r²SCAN", "starting_structure": "a measured one from the Crystallography Open Database"}, "ground_state": {"method": "r²SCAN", "program": "our DFT code", "energy_above_hull_meV_per_atom": 0, "magnetic_order": "none"}, "notes_on_the_results": {"notes": ["Charges from +3 to −1 were calculated, in a supercell of 80 atoms whose images lie 10.1 Å apart. There, at one mean-value k-point, away from Γ, VASP relaxed 17 defect structures with PBEsol, and then, with r²SCAN, the best at each charge that the defect held. A relaxation stops, often at its first step in the second functional, once it is predicted to gain under 4 meV more in the first or 8 meV in the second, and that gain is counted. One that runs out of steps may have up to 50 meV left. The size correction (after Kumagai and Oba) uses a static permittivity of 8.7 to 12.4 by axis. Of three sites it is on the one that is lowest at a charge of −1, by 0.09 and 0.41 eV in PBEsol. Its other charges were started only there, and on another site its levels may differ. Of the four sites that F has, only three were calculated.", "Aligned by the mean electrostatic potential, HSE06's valence-band top lies 1.06 eV below r²SCAN's, and its conduction-band bottom 0.49 eV above r²SCAN's, whose gap is 6.29 eV with the supercell's settings. Unless it is said below, a deep level stays put while those edges move, so its depth changes by that edge's shift.", "The formation energies and levels are from single points in our DFT code with r²SCAN, at the same k-point, on the structures that VASP relaxed: the perfect cell's and the defect's at charges of +3, +2, +1, 0 and −1. The elements' energies are our DFT code's too, as the chemical potentials are. The structures, the spins, the orbitals that decide which states count and the relaxation that follows a capture are VASP's. So are r²SCAN's own gap and band edges above, and the energy by which the perfect crystal traps a carrier, which therefore compares only roughly with the energies here.", "At a charge of −1, it has 2 Zr at 1.94 Å and 3 F at 2.51 to 2.62 Å, where F had 2 Zr at 2.09 Å and 3 F at 2.45 to 2.53 Å. At a charge of 0, with one unpaired electron and 82% of the atoms' spin on one O, it has 2 Zr at 2.11 Å and 3 F at 2.39 to 2.49 Å, where F had 2 Zr at 2.09 Å and 3 F at 2.45 to 2.53 Å. At a charge of +1, it has 3 F at 1.49 to 2.56 Å and 2 Zr at 2.16 to 2.26 Å, where F had 2 Zr at 2.09 Å and 3 F at 2.45 to 2.53 Å, and one F atom has moved 1.1 Å towards the defect's site. At a charge of +2, with one unpaired electron and 72% of the atoms' spin on one O, it has 3 F at 1.41 to 2.49 Å, where F had 2 Zr at 2.09 Å and 3 F at 2.45 to 2.53 Å (of which 2 Zr are now 2.38 to 2.46 Å away), and one F atom has moved 1.2 Å towards the defect's site.", "At a charge of 0 the defect can capture an electron from the conduction-band bottom, which frees 4.32 eV. The atoms then move, by 3.3 amu^½ Å in mass-weighted distance, and give 2.08 eV to phonons, so the emission peaks at 2.24 eV. Of that relaxation, 0.58 eV is the correction for the cell's size, mostly for the ions' polarisation beyond it. The motion and its forces are only those within the cell. By the forces that set off that motion, the phonons' mean energy is 49 meV, and so the Huang–Rhys factor is 43. That makes the band 0.75 eV wide at half its height in the cold, and 0.87 eV at 300 K. The two states' parabolas cross 0.60 eV up, which is the classical barrier to capture without light. Any error in HSE06's gap passes into these energies. Stiff modes rule the phonons' mean energy, so the Huang–Rhys factor is a lower bound. The electron is taken from its band's edge, though by this method it first traps itself in this crystal, by 0.88 eV, which would lower the zero-phonon line by as much. In our tests in GaN, this method's emission peaks were 0.15 to 0.9 eV too low.", "F₂ and O₂ are taken as no richer than at 1000 K and 1 bar, and all else is at 0 K. With the Fermi level near enough to the valence-band top, or less than 2.39 eV below the conduction-band bottom, its energy is below zero, so it would form until it had pushed the Fermi level back.", "By this method, the last hole at a charge of +2 and +1 is bound hardly more deeply, if at all, than one that traps itself in the perfect crystal, which gains 2.01 eV with its self-interaction avoided. So it may belong or pass to the host, and those charges may not be stable. Only the nearest neighbours are listed, so longer bonds may be left out. HSE06 often makes so wide a gap too narrow, by a few tenths of an eV or, in the widest, by over 2 eV, so levels may lie further from one edge or both than is given, and one just inside the true gap may be missed. The edges' error also passes into the formation energies of charged states, and of those with a shallow or localised carrier.", "With two or more holes, this defect may have a lower structure than the search found, since the atoms around it can then bond or move in more ways than were tried. So the values that this is likeliest to change aren't given, and the others are for the structures that were found."]}, "run_times": {"this_property": ["Our DFT code, r²SCAN single point, 7 runs: from 8 s (20 atoms, 40 k-points) to 69 s (80 atoms, 1 k-point, spin-polarised) on 4 vCPUs, summing to 4.7 min.", "Our DFT code, HSE06 single point with band energies (20 atoms, 24 k-points, bands at 4 k-points): 82 s on 16 vCPUs (AMD EPYC).", "Our DFT code, r²SCAN single point with band energies (20 atoms, 90 k-points, bands at 4 k-points): 16 s on 4 vCPUs (AMD EPYC).", "Our DFT code, r²SCAN DFPT Γ-point phonons, permittivity and Born charges with their ground state (20 atoms, 40 k-points, further k-points of its own for the field's response): 41 s on 16 vCPUs (AMD EPYC).", "pydefect, finite-size charge corrections, 20 runs: 2 to 3 s each on 4 vCPUs (AMD EPYC), summing to 47 s.", "Its runs, timed or not, include those on the perfect crystal, and any on an element, but not those behind its hull of competing phases."]}}